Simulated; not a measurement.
{"material": "amorphous Zr₇₇Hf₂₃ oxynitride with 24% N", "family": "amorphous high-κ oxides", "design": {"base": "Zr", "second": "Hf", "second_percent": 23, "third": null, "third_percent": 0, "fourth": null, "fourth_percent": 0, "nitrogen": 24}, "nominal_atomic_percent": {"Hf": 8.26, "N": 15.38, "O": 48.72, "Zr": 27.64}, "method": "One cell of this glass, which learned potentials quenched from the melt and DFT then relaxed. One cell's values scatter about the glass's. Springs kept the hot anions from pairing. So fast a quench leaves more disorder than a real glass has, and the composition may really crystallise or unmix. VASP then calculated the cells in r²SCAN+rVV10 at one k-point, without spin. A cell counts as relaxed if no force is over 0.15 eV/Å. A learned potential proposes how the ions follow a strain or a field, and directions in which it slides are pinned. That can leave one cell's modulus a fifth too high. The moduli are Voigt's averages, an upper bound. Neighbours are counted within 1.32 times the cation's usual distance to its three nearest anions, and their means are over the cations. The mean bond length averages each kind of bond's median. The formation energy is from the elements' crystals and molecules, whose runs had their own cutoff and k-meshes, with no correction. The electrons' responses are plain r²SCAN's. The spectrum is of independent electrons on a finer mesh, with the empty bands raised by HSE06's shift. Tauc's line is fitted where α is 30,000 to 200,000 per cm, and no gap is given where it ends well below the cells' lowest transitions. The index is at 633 nm, from ε∞ in a finite field, with that spectrum's dispersion.", "check_against_measurements": {"summary": "Against measurements on dense films and bulk glasses of oxides and oxynitrides, this method's mean error, and its root-mean-square error in a change, were: density 1% low and 5% (45 cases); Young's modulus 18% low and 21% (29 cases); index 1% high and 3% (34 cases); dielectric constant κ 3% low and 37% (76 cases); Tauc gap 13% low and 23% (31 cases, and 1 with no value). Over amorphous materials of all sorts, they were 1% high and 2% for 50 bond lengths, and 1% high and 13% for 53 coordination numbers. No formation energy or thermal conductivity was compared.", "properties": {"density": {"bar": "met", "least_change_taken_as_resolved": "12%"}, "Young's modulus": {"bar": "missed, with an error in a change of 21% (23% among films), against a bar of 11% and 64% for predicting no change", "least_change_taken_as_resolved": "26%"}, "refractive index": {"bar": "missed, with an error in a change of 4.1% among films, against a bar of 3.5% and 19% for predicting no change", "least_change_taken_as_resolved": "7%"}, "dielectric constant κ": {"bar": "missed, with an error in a change of 37% (45% among films), against a bar of 15% and 90% for predicting no change", "least_change_taken_as_resolved": "57%"}, "Tauc gap": {"bar": "missed, with an error in a change of 23%, against a bar of 9% and 39% for predicting no change", "least_change_taken_as_resolved": "26%"}, "mean bond length": {"bar": "missed, with an error in a change of 2.7% among films, against a bar of 2% and 22% for predicting no change", "least_change_taken_as_resolved": "4%"}, "mean coordination number": {"bar": "missed, with an error in a change of 13% (15% among films), against a bar of 10% and 69% for predicting no change", "least_change_taken_as_resolved": "17%"}}}, "known_limit": "In the comparison with measurements, five of nine films with much La or Zr had a calculated κ of 1.6 to 1.8 times the measured one, though two of LaLuO₃ had a third too little. So a rise in κ that comes from adding either may not be real.", "atoms_in_the_cell": {"Hf": 8, "N": 16, "O": 50, "Zr": 29}, "density_g_per_cm3": 6.475, "youngs_modulus_gpa": 170.285, "mean_coordination": 6.189, "mean_bond_length_angstrom": 2.15, "formation_energy_ev_per_atom": -3.171, "bulk_modulus_gpa": 137.811, "shear_modulus_gpa": 65.795, "failures": [], "structure_from_the_learned_potential": {"cubic_cell_side_angstrom": 10.93, "positions_angstrom": {"Hf": [[3.582, 2.454, 6.606], [2.912, 7.04, 7.138], [9.111, 4.412, 4.809], [2.332, 3.126, 1.094], [0.589, 5.831, 9.994], [9.627, 8.208, 2.518], [10.224, 1.401, 6.315], [4.208, 1.328, 9.503]], "N": [[2.179, 4.422, 2.846], [8.202, 9.209, 1.223], [1.749, 5.801, 8.373], [2.264, 3.899, 6.211], [6.054, 0.484, 2.38], [7.413, 6.696, 7.758], [9.161, 9.856, 9.579], [8.707, 1.341, 2.036], [9.67, 4.503, 2.824], [0.203, 0.005, 7.495], [5.557, 5.725, 1.656], [2.801, 0.927, 7.968], [10.846, 9.936, 1.872], [0.608, 7.359, 3.263], [1.517, 8.555, 7.25], [2.416, 1.528, 10.716]], "O": [[4.113, 2.468, 2.054], [8.481, 1.08, 7.445], [9.702, 6.72, 1.128], [2.786, 8.614, 1.337], [4.467, 9.106, 4.024], [8.001, 4.083, 6.781], [8.17, 3.631, 0.423], [0.783, 2.077, 2.489], [7.591, 6.15, 10.542], [6.902, 9.392, 7.273], [1.686, 6.487, 0.623], [0.145, 2.587, 7.861], [9.762, 8.263, 6.961], [5.804, 1.064, 8.063], [9.506, 8.33, 4.499], [6.137, 0.903, 5.17], [5.947, 7.593, 5.581], [4.264, 8.737, 7.308], [1.268, 1.199, 5.256], [9.746, 0.262, 4.605], [5.345, 5.408, 4.434], [5.316, 8.304, 1.559], [2.622, 10.914, 2.672], [1.319, 9.559, 4.668], [3.642, 2.547, 4.463], [3.66, 6.715, 2.944], [5.306, 2.702, 10.586], [7.229, 9.594, 4.603], [8.226, 2.387, 4.94], [10.127, 4.796, 8.885], [7.17, 0.581, 10.653], [6.469, 4.068, 8.758], [4.667, 6.788, 9.909], [3.483, 4.622, 0.301], [3.803, 0.192, 5.535], [3.753, 3.24, 8.536], [10.409, 1.581, 10.688], [0.553, 4.129, 0.457], [6.591, 3.61, 2.612], [1.09, 10.139, 10.006], [7.941, 6.029, 5.154], [5.365, 3.456, 6.314], [10.678, 3.255, 5.405], [6.639, 8.912, 9.876], [10.573, 5.729, 5.786], [7.652, 7.069, 2.803], [10.375, 7.436, 9.654], [2.375, 7.063, 5.269], [4.706, 5.983, 7.569], [4.331, 10.538, 10.721]], "Zr": [[5.771, 7.769, 8.391], [6.629, 2.21, 1.146], [9.866, 2.921, 1.35], [7.509, 10.723, 8.771], [1.625, 3.194, 4.391], [5.697, 7.322, 3.41], [8.555, 8.002, 10.51], [6.93, 2.25, 6.651], [2.51, 8.369, 3.367], [4.712, 4.592, 9.528], [8.135, 5.096, 8.837], [7.778, 0.598, 3.847], [4.295, 0.867, 3.494], [3.823, 6.824, 0.833], [2.047, 10.473, 6.544], [2.383, 10.437, 0.576], [0.945, 1.216, 9.137], [4.536, 4.429, 2.893], [6.241, 5.394, 6.277], [8.043, 8.012, 5.887], [0.311, 7.703, 5.466], [9.464, 10.86, 0.586], [5.419, 9.773, 5.744], [0.497, 0.209, 3.411], [7.619, 5.375, 1.619], [0.574, 4.482, 7.178], [6.176, 9.91, 0.869], [10.867, 9.098, 8.482], [0.573, 5.655, 2.209]]}}, "structure_relaxed_by_dft": {"cubic_cell_side_angstrom": 10.934, "positions_angstrom": {"Hf": [[3.589, 2.444, 6.601], [2.91, 7.041, 7.134], [9.1, 4.398, 4.806], [2.342, 3.123, 1.103], [0.58, 5.832, 10.001], [9.627, 8.211, 2.524], [10.24, 1.392, 6.319], [4.212, 1.336, 9.506]], "N": [[2.192, 4.433, 2.845], [8.204, 9.215, 1.225], [1.744, 5.802, 8.372], [2.259, 3.893, 6.216], [6.067, 0.495, 2.381], [7.415, 6.702, 7.772], [9.17, 9.86, 9.587], [8.709, 1.349, 2.032], [9.683, 4.513, 2.821], [0.218, 10.93, 7.496], [5.557, 5.745, 1.651], [2.805, 0.928, 7.984], [10.846, 9.946, 1.886], [0.608, 7.37, 3.263], [1.515, 8.55, 7.24], [2.423, 1.528, 10.717]], "O": [[4.124, 2.465, 2.048], [8.491, 1.069, 7.435], [9.708, 6.735, 1.122], [2.786, 8.62, 1.339], [4.453, 9.108, 4.057], [8.028, 4.077, 6.786], [8.174, 3.634, 0.414], [0.81, 2.074, 2.484], [7.591, 6.146, 10.541], [6.903, 9.395, 7.274], [1.686, 6.497, 0.614], [0.129, 2.575, 7.865], [9.761, 8.272, 6.962], [5.814, 1.063, 8.066], [9.5, 8.305, 4.502], [6.15, 0.889, 5.163], [5.941, 7.585, 5.611], [4.251, 8.756, 7.304], [1.262, 1.202, 5.265], [9.746, 0.259, 4.61], [5.346, 5.416, 4.448], [5.322, 8.331, 1.591], [2.634, 10.909, 2.689], [1.324, 9.564, 4.673], [3.637, 2.569, 4.459], [3.665, 6.715, 2.948], [5.316, 2.728, 10.582], [7.218, 9.567, 4.586], [8.224, 2.393, 4.93], [10.136, 4.777, 8.903], [7.19, 0.598, 10.664], [6.458, 4.089, 8.714], [4.662, 6.811, 9.915], [3.485, 4.629, 0.306], [3.813, 0.231, 5.557], [3.768, 3.237, 8.52], [10.416, 1.577, 10.696], [0.564, 4.128, 0.462], [6.602, 3.629, 2.61], [1.094, 10.13, 10.018], [7.928, 6.014, 5.156], [5.378, 3.444, 6.304], [10.675, 3.256, 5.406], [6.64, 8.935, 9.875], [10.573, 5.726, 5.782], [7.657, 7.068, 2.806], [10.357, 7.422, 9.644], [2.365, 7.049, 5.267], [4.702, 5.994, 7.576], [4.341, 10.55, 10.722]], "Zr": [[5.766, 7.779, 8.39], [6.632, 2.226, 1.14], [9.869, 2.928, 1.34], [7.516, 10.735, 8.773], [1.622, 3.201, 4.39], [5.71, 7.334, 3.422], [8.548, 8.006, 10.511], [6.947, 2.246, 6.64], [2.518, 8.371, 3.378], [4.702, 4.597, 9.533], [8.141, 5.086, 8.84], [7.786, 0.578, 3.845], [4.303, 0.877, 3.501], [3.822, 6.841, 0.832], [2.062, 10.469, 6.553], [2.384, 10.453, 0.587], [0.946, 1.201, 9.139], [4.538, 4.451, 2.901], [6.232, 5.384, 6.294], [8.041, 7.995, 5.897], [0.303, 7.693, 5.466], [9.459, 10.864, 0.591], [5.42, 9.78, 5.758], [0.504, 0.211, 3.425], [7.607, 5.387, 1.608], [0.559, 4.471, 7.182], [6.17, 9.922, 0.865], [10.873, 9.08, 8.485], [0.573, 5.666, 2.205]]}}, "run_times": ["melt and quench on the learned potential PET-MAD-S 1.6 (with VASP's single points, to correct its pressure), 6 runs (95 to 103 atoms): 5,321 to 11,198 s each on 4 vCPUs (AMD EPYC).", "r²SCAN+rVV10 relaxation in VASP, 6 runs (95 to 103 atoms): 570 to 773 s each on 16 vCPUs (AMD EPYC).", "r²SCAN response to a field in VASP, 4 runs (103 atoms): 1,091 to 2,856 s each on 16 vCPUs (AMD EPYC, Intel Xeon).", "r²SCAN+rVV10 force constants in VASP, 4 runs (103 atoms): 451 to 1,231 s each on 16 vCPUs (AMD EPYC, Intel Xeon).", "r²SCAN+rVV10 elastic constants in VASP, 6 runs (95 to 103 atoms): 957 to 1,666 s each on 16 vCPUs (AMD EPYC, Intel Xeon).", "HSE06 levels in VASP, 4 runs (103 atoms): 175 to 405 s each on 16 vCPUs (AMD EPYC, Intel Xeon).", "r²SCAN optical spectrum in VASP, 4 runs (103 atoms): 947 to 1,400 s each on 16 vCPUs (AMD EPYC, Intel Xeon)."]}